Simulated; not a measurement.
{"formula": "Ca3VN3", "space_group": "Cmcm", "property": "Raman spectrum", "method": {"name": "harmonic modes at Γ, from force constants, Born charges and Raman tensors by perturbation theory in r²SCAN, with Placzek's formula for a powder's areas at 532 nm and 300 K, off resonance", "program": "The DFT code, with our own scripts for the modes, their symmetries and their areas", "known_error": "In our tests on 40 insulators, half of 110 measured Raman lines were met within 1.4%, and nine in ten within 7%; the line of largest area was the one that is measured strongest in 8 of 10 crystals (whose spectra we took from memory), and no efficiency was set against a measured one."}, "notes": ["Strongest means of largest area. Widths aren't calculated, and a narrow line may stand taller.", "Only a few kinds of bond are examined in naming a mode's motion, so it may also stretch others."], "caution": "Some of these results are doubtful; see the notes after them.", "values": {"lines_allowed_by_symmetry": 21, "strongest_line_cm-1": 776, "strongest_line_percent_of_area": 42, "strongest_line_efficiency_1e-9_per_cm_per_sr": 1500, "total_efficiency_1e-9_per_cm_per_sr": 3700, "lines": [{"frequency_cm-1": 62, "symmetry": "B1g", "area_percent_of_strongest": 7, "kinetic_energy_and_motion": "Ca 82%"}, {"frequency_cm-1": 171, "symmetry": "Ag", "area_percent_of_strongest": 7, "kinetic_energy_and_motion": "Ca 56%, V 29%"}, {"frequency_cm-1": 172, "symmetry": "B1g", "area_percent_of_strongest": 1, "kinetic_energy_and_motion": "Ca 80%"}, {"frequency_cm-1": 174, "symmetry": "B3g", "area_percent_of_strongest": "<1", "kinetic_energy_and_motion": "V 61%, Ca 38%"}, {"frequency_cm-1": 180, "symmetry": "B2g", "area_percent_of_strongest": 19, "kinetic_energy_and_motion": "Ca 93%"}, {"frequency_cm-1": 195, "symmetry": "B1g", "area_percent_of_strongest": "<1", "kinetic_energy_and_motion": "N 40%, Ca 33%, V 26%"}, {"frequency_cm-1": 197, "symmetry": "B3g", "area_percent_of_strongest": 4, "kinetic_energy_and_motion": "Ca 78%"}, {"frequency_cm-1": 205, "symmetry": "Ag", "area_percent_of_strongest": 10, "kinetic_energy_and_motion": "Ca 76%, V 18%"}, {"frequency_cm-1": 219, "symmetry": "B1g", "area_percent_of_strongest": "<1", "kinetic_energy_and_motion": "Ca 74%, V 16%"}, {"frequency_cm-1": 239, "symmetry": "Ag", "area_percent_of_strongest": 26, "kinetic_energy_and_motion": "Ca 62%, N 23%, V 15%"}, {"frequency_cm-1": 268, "symmetry": "B3g", "area_percent_of_strongest": "<1", "kinetic_energy_and_motion": "Ca 52%, N 37%"}, {"frequency_cm-1": 274, "symmetry": "B3g", "area_percent_of_strongest": 1, "kinetic_energy_and_motion": "N 70%, Ca 21%; turns VN₃ groups"}, {"frequency_cm-1": 291, "symmetry": "B2g", "area_percent_of_strongest": 2, "kinetic_energy_and_motion": "N 93%; turns VN₃ groups"}, {"frequency_cm-1": 302, "symmetry": "Ag", "area_percent_of_strongest": 35, "kinetic_energy_and_motion": "Ca 97%"}, {"frequency_cm-1": 324, "symmetry": "B1g", "area_percent_of_strongest": 1, "kinetic_energy_and_motion": "N 71%, Ca 27%; turns VN₃ groups"}, {"frequency_cm-1": 368, "symmetry": "B3g", "area_percent_of_strongest": "<1", "kinetic_energy_and_motion": "N 80%; bends VN₃ groups"}, {"frequency_cm-1": 388, "symmetry": "Ag", "area_percent_of_strongest": 19, "kinetic_energy_and_motion": "N 85%; bends VN₃ groups"}, {"frequency_cm-1": 458, "symmetry": "B1g", "area_percent_of_strongest": "<1", "kinetic_energy_and_motion": "N 95%; bends VN₃ groups"}, {"frequency_cm-1": 709, "symmetry": "B1g", "area_percent_of_strongest": 3, "kinetic_energy_and_motion": "N 62%, V 37%; stretches V–N antisymmetrically"}, {"frequency_cm-1": 724, "symmetry": "Ag", "area_percent_of_strongest": 2, "kinetic_energy_and_motion": "N 70%, V 30%; stretches V–N antisymmetrically"}, {"frequency_cm-1": 776, "symmetry": "Ag", "area_percent_of_strongest": 100, "kinetic_energy_and_motion": "N 99%; stretches V–N symmetrically"}], "optical_modes_by_where_symmetry_allows_them": {"Raman": "7Ag + 7B1g + 2B2g + 5B3g", "infrared": "4B1u + 6B2u + 6B3u", "neither Raman nor infrared": "2Au"}, "mean_electronic_permittivity": 7.39}, "structure": {"cell": {"a": 8.49, "b": 10.329, "c": 5.053}, "sites": [["Ca", "4c", 0, 0.1083, 0.25], ["Ca", "8g", 0.2138, 0.3848, 0.25], ["V", "4c", 0, 0.6973, 0.25], ["N", "4c", 0, 0.8728, 0.25], ["N", "8g", 0.1928, 0.6241, 0.25]], "relaxed_in": "r²SCAN", "starting_structure": "a measured one from the Crystallography Open Database"}, "ground_state": {"method": "r²SCAN", "program": "dft", "energy_above_hull_meV_per_atom": 0, "magnetic_order": "none"}, "notes_on_the_results": {"notes": ["In the vibration at 776 cm⁻¹, with the largest move of an atom taken as 0.1 Å, the first-order changes of length include +0.07 to +0.11 Å for V–N (1.80 to 1.81 Å long) and −0.10 to +0.01 Å for Ca–N (2.43 to 2.81 Å long, and changing most at 2.43).", "For the three strongest lines, the sites with at least 15% of the kinetic energy are: N2 (50%) and N1 (48%) in the Ag line at 776 cm⁻¹; Ca2 (50%) and Ca1 (47%) in the Ag line at 302 cm⁻¹; Ca2 (58%), N2 (20%) and V (15%) in the Ag line at 239 cm⁻¹. An element's sites are numbered in the structure's order.", "With a least direct gap of only 1.26 eV in r²SCAN, the Raman strengths are rough, and in our test a gap of 1.2 eV gave ZnO the wrong strongest line. They grow fast as a gap narrows, so any error in the gap shows in them, and a laser of 2.33 eV that is near the real gap, or above it, gives other strengths, by resonance.", "A separate calculation of its harmonic spectrum, by frozen waves, found no imaginary mode at its own wavevectors.", "The remaining notes are on the crystal's structure and ground state.", "At its size, the gap in r²SCAN is typically 20 to 40% too narrow, by our tests, and can be under half the real one."]}, "run_times": {"this_property": ["r²SCAN DFPT Γ-point phonons, permittivity and Born charges with their ground state (14 atoms, 90 k-points, 432-point k-mesh for the density and further k-points of its own for the field's response): 1.8 min on 16 vCPUs (AMD EPYC).", "r²SCAN DFPT Raman tensors and χ⁽²⁾ with their ground state (14 atoms, 80 k-points, 640-point k-mesh for the density and further k-points of its own for the field's response): 3.6 min on 16 vCPUs (AMD EPYC).", "Together these used 86 vCPU-minutes."]}}